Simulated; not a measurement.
{"formula": "TaSe2", "space_group": "P6_3mc", "property": "pair of antisites", "of": {"defect": "Se and Ta on each other's sites", "charge": 0}, "method": {"name": "r²SCAN+rVV10 supercell, relaxed in a fixed cell", "program": "dft", "known_error": "It wasn't checked against measurement; in our tests larger cells changed it by up to 0.52 eV, and may change it by more where the two atoms aren't neighbours or leave their sites."}, "notes": ["Those differ slightly, which adds to the error of any difference between the runs, and can by itself fail a check.", "An element's sites are numbered in the order in which the structure lists them.", "The values leave out spin–orbit coupling.", "The remaining notes are on the crystal's structure and ground state.", "The magnetic orders were compared without spin–orbit coupling, which is strong on Ta, and can change which is lowest."], "caution": "The crystal's structure or ground state is in some doubt; see the notes after the results.", "values": {"energy_to_exchange_two_nearby_atoms_eV": null}, "structure": {"cell": {"a": 3.455, "c": 25.884}, "sites": [["Ta", "2b", "1/3", "2/3", 0], ["Ta", "2b", "1/3", "2/3", 0.2492], ["Se", "2a", 0, 0, 0.0642], ["Se", "2a", 0, 0, 0.4356], ["Se", "2b", "1/3", "2/3", 0.685], ["Se", "2b", "1/3", "2/3", 0.8136]], "relaxed_in": "r²SCAN+rVV10", "starting_structure": "a calculated one from the Materials Project"}, "ground_state": {"method": "r²SCAN+rVV10", "program": "dft", "energy_above_hull_meV_per_atom": 0, "magnetic_order": "ferromagnetic", "kind_of_order_is_decided_in_this_method": false}, "notes_on_the_results": {"notes": ["Its energy isn't settled. The supercell's run with both atoms back on their own sites didn't finish, so it isn't known how much the crystal itself gains by distorting. Of the 80 atoms over 5.1 Å away, it moves 30 by more than the 0.5 Å that is allowed. The largest such move is Se's 1.99 Å, so the supercell may be too small for it, or the crystal unstable. It changes the moments of atoms over 5.1 Å away by up to 0.4 μB, so the supercell has left the crystal's magnetic state. A pair that lies 2.87 eV above the cheapest fails a check. Its run on the final, finer k-points didn't finish, which leaves only its energy on the relaxation's. In a supercell of 108 atoms that repeats every 10.4 Å, the calculation gave 3.13 eV for the exchange of Se4–Ta2 (2.60 Å). The cell's net moment changed by −12.84 μB. A lone swap's energy in this crystal may be very different, so nothing here counts as a value. Se3–Ta2 (2.60 Å) and Se1–Ta1 (2.60 Å) don't count, since on relaxing one of the two atoms goes back to its own site.", "The remaining notes are on the crystal's structure and ground state.", "The magnetic order is undecided, since the lowest states are too close to rank with confidence. DFT often gives a metal weak moments that the real one lacks, so this one's may not be real.", "Spin–orbit coupling takes the ground state's density of states at the Fermi level from 0.45 to 0.61 per eV per atom. So large a change may come from a sharp peak, and is then unreliable.", "Spin–orbit coupling takes the ground state's largest spin moment from 0.41 to 0.27 μB."]}, "run_times": {"this_property": ["The learned potential PET-OMat, relaxations of a supercell with an antisite pair, 2 runs (108 atoms): 69 s (8 defect positions) and 1.7 min (4 defect positions) on 16 vCPUs (Intel Xeon).", "r²SCAN+rVV10 relaxation in a fixed cell, 7 runs (108 atoms, 18 k-points, spin-polarised): from 16 min (9 steps) to 46 min (29 steps) on 32 vCPUs (AMD EPYC), summing to 3.9 h.", "r²SCAN+rVV10 single point, 15 runs (spin-polarised): from 41 s (12 atoms, 972 k-points) to 16 min (108 atoms, 18 k-points) on 16 vCPUs (AMD EPYC), summing to 3.1 h.", "r²SCAN+rVV10 single point, 2 runs (108 atoms, 18 k-points, spin-polarised): 11 min each on 32 vCPUs (AMD EPYC).", "r²SCAN+rVV10 single point (12 atoms, 162 k-points, spin-polarised): 53 s on 4 vCPUs (AMD EPYC).", "r²SCAN+rVV10 relaxation in a fixed cell (108 atoms, 18 k-points, spin-polarised, 9 steps): 2.9 h on 32 vCPUs (AMD EPYC).", "r²SCAN+rVV10 relaxation in a fixed cell, 8 runs (108 atoms, 18 k-points, spin-polarised): from 15 min (7 steps) to 62 min (24 steps) on 32 vCPUs (AMD EPYC), summing to 4.5 h.", "r²SCAN+rVV10 relaxation in a fixed cell, 4 runs (108 atoms, 18 k-points, spin-polarised): from 28 min (16 steps) to 60 min (17 steps) on 16 vCPUs (AMD EPYC), summing to 2.7 h.", "r²SCAN+rVV10 single point, 17 runs (108 atoms, 18 k-points, spin-polarised): 9.2 to 21 min each on 16 vCPUs (AMD EPYC), summing to 3.8 h.", "r²SCAN+rVV10 single point, 2 runs (108 atoms, 108 k-points, spin-polarised): 12 to 25 min each on 32 vCPUs.", "r²SCAN+rVV10 single point, out of memory, 2 runs (108 atoms, 108 k-points, spin-polarised): 21 to 27 s each on 16 vCPUs (AMD EPYC).", "r²SCAN+rVV10 single point (108 atoms, 18 k-points, spin-polarised): 98 min on 32 vCPUs (AMD EPYC).", "Together these used 600 vCPU-hours.", "Its runs, timed or not, include those on the perfect crystal."]}}